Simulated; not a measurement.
{"formula": "Y2CuZn2", "space_group": "Immm", "property": "optical response and colour of a metal", "method": {"name": "r²SCAN", "program": "dft", "known_error": "In our tests on 21 metals, its reflectance near 633 nm missed the measured one by 4 percentage points in the median, but by 19 to 28 in copper, TiN and AuAl₂, and in an earlier test by 38 in VN."}, "notes": ["The spectrum is that of independent particles, without local fields or spin–orbit coupling. The free electrons' damping isn't calculated, but taken as 0.1 eV. The transitions between bands are smeared by 0.1 eV, and their lifetimes, which would smooth peaks and dips, are left out.", "A reflectance is a flat surface's at normal incidence, and the colour is that of its mirror reflection in daylight. They and ε are means over polarisations. The film is free-standing and has that mean ε, and the sunlight is AM1.5G. The sphere is far smaller than the wavelength, and a value for a range is a mean over photon energy.", "r²SCAN puts the filled d bands of Cu too high, so any transitions from them begin too low, in a true metal by some tenths of an eV.", "The lowest plasmon is taken as the first energy at which ε₁ rises through zero with an ε₂ under 2, or under 5 if that zero is sharp. The strongest peak of energy loss can lie far higher. Over 8 eV ε₁ often grazes zero, so the plasmon can be many eV wide, and another zero could have counted. Its energy hasn't been tested against measurement."], "values": {"unscreened_plasma_energy_of_free_electrons_eV": 3.73, "least_unscreened_plasma_energy_over_polarisations_eV": 3.04, "polarisation_of_plasmon_and_onset": "along b", "lowest_plasmon_eV": 12.51, "interband_onset_eV": null, "reflectance_percent": {"450 nm": 50, "550 nm": 65, "633 nm": 64, "650 nm": 65}, "permittivity_at_633_nm": {"ε1": -11, "ε2": 16}, "interband_ε2": {"0.5 eV": 61, "0.75 eV": 52, "1 eV": 45, "1.25 eV": 30, "1.5 eV": 24, "2 eV": 15, "3 eV": 4.9, "5 eV": 5.5}, "plasmonic_quality_−ε1/ε2_at_633_nm": 0.69, "colour_CIELAB": {"L*": 83, "a*": -3, "b*": 12, "C*": 12}, "sunlight_absorbed_by_an_opaque_piece_percent": 36, "daylight_through_a_10_nm_film_percent": 34, "width_of_hyperbolic_range_eV": 0.0, "absorption_of_a_small_sphere_in_water_um2_per_um3": {"400 to 700 nm": 27, "700 to 1350 nm": 5.1}, "mean_interband_ε2_from_800_to_2500_nm": 41}, "structure": {"cell": {"a": 4.29, "b": 5.217, "c": 9.093}, "sites": [["Y", "4i", 0, 0, 0.3054], ["Cu", "2b", 0, 0.5, 0.5], ["Zn", "4g", 0, 0.2499, 0]], "relaxed_in": "r²SCAN", "starting_structure": "a calculated one from the Alexandria database"}, "ground_state": {"method": "r²SCAN", "program": "dft", "energy_above_hull_meV_per_atom": 85, "magnetic_order": "none"}, "notes_on_the_results": {"notes": ["The free electrons' plasma energy is 3.73 eV (4.0 along a, 4.0 along b and 3.0 along c). The plasmon is given for light polarised along b, where the crystal conducts best. That polarisation's ε₁ first rises through zero at 4.92 eV, but with an ε₂ of 3.6 that is too damped to count as a plasmon. With such a loss a zero counts only if its width is under a fifth of its energy, and this one's width is 1.15 eV. The lowest zero that is sharp, or has little loss, is the plasmon at 12.51 eV.", "Up to 8 eV, the mean ε₂ of the transitions between bands has a local peak of 8.8 at 4.0 eV. For light polarised along b, the ε₂ of the transitions between bands is already over 1 at 0.3 eV, the lowest energy that is looked at, so no onset is given. A clear window, in which it stays under 1 just above the plasmon, is looked for only where the plasmon lies under 5 eV.", "At 633 nm, by axis, ε is −4.6 + 10i along a, −19 + 23i along b and −9.9 + 14i along c. Depending on the polarisation, it reflects 54% along a, 73% along b and 65% along c, a contrast of 19 points.", "Between 0.5 and 5 eV, a small sphere of it in water absorbs with its most prominent peak at 3.12 eV, where its cross-section for each volume is 47 μm² per μm³ and ε is −4.1 + 4.3i for the polarisation that absorbs most. By 5 eV that cross-section has risen further, to 66. The sphere's plasmon needs ε₁ near −3.5 and a small ε₂.", "From 2.69 eV to 5.35 eV, ε₁ is negative for one polarisation and positive for another, and that is the widest of several such stretches. But to count as hyperbolic it has to be larger in size than ε₂ in both, and no such range is 0.05 eV wide. Within that stretch it comes nearest at 3.08 eV, where ε is 4.8 + 5.8i along a, −4.6 + 4.2i along b and −0.75 + 5.5i along c."]}, "run_times": {"this_property": ["r²SCAN single point with independent-particle optics (5 atoms, 600 k-points, 74 bands, k·p interpolation between the k-points): 74 s on 4 vCPUs (Intel Xeon)."]}}